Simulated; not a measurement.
{"formula": "TiO2", "space_group": "Pbca", "property": "Seebeck coefficient against doping and temperature", "of": {"carriers": "electrons"}, "method": {"name": "Boltzmann equation at a constant relaxation time, on r²SCAN's bands with spin–orbit coupling", "program": "The DFT code and BoltzTraP2 26.3.1", "known_error": "In our only tests with gaps over 1 eV in r²SCAN, on three oxides and TiCoSb, whose gaps reach 2.2 eV, it fell short of all 14 measured coefficients, typically by a third. Our checks add no k-points between the lines that a note describes, so a value can occasionally be off by several times what they show, above all where many bands cross near an edge, as in a supercell."}, "notes": ["Each mass is that of one parabolic band with as many electrons and the same conductivity or Seebeck coefficient.", "The values without an axis are for grains of all orientations side by side.", "While one sign of carrier conducts, the coefficient depends on how the relaxation time changes with energy, and not on its length. The second set of values has scattering in proportion to the density of states, which in doped crystals missed measurements by more, nearly always falling short, and sometimes had the wrong sign.", "The highest power factor is sought among the dopings of 10¹⁷ to 10²¹ per cm³ that give the coefficient the carriers' own sign, and leave the Fermi level within 0.5 eV of the gap.", "Doping only moves the Fermi level in the static crystal's bands, which is crude at 10²¹ per cm³. Phonon drag and polarons are left out, and whether the crystal can be so doped or so heated isn't calculated.", "The remaining notes are on the crystal's structure and ground state.", "The gap in r²SCAN is typically 20 to 30% too narrow, by our tests."], "values": {"net_doping_per_cm3": [1e+18, 1e+19, 1e+20, 1e+21], "seebeck_coefficient_microvolt_per_K": {"300 K": [-592, -394, -202, -57], "600 K": [-674, -475, -279, -104], "900 K": [-724, -526, -329, -146]}, "seebeck_coefficient_with_scattering_by_density_of_states_microvolt_per_K": {"300 K": [-557, -359, -169, -28], "600 K": [-631, -433, -237, -58], "900 K": [-675, -477, -279, -90]}, "seebeck_coefficient_by_axis_microvolt_per_K": {"a": {"300 K": [-596, -399, -206, -57], "600 K": [-679, -480, -284, -112], "900 K": [-738, -540, -343, -165]}, "b": {"300 K": [null, null, -223, null], "600 K": [-695, -496, -299, -116], "900 K": [-743, -544, -347, -160]}, "c": {"300 K": [-586, -388, -196, -53], "600 K": [-667, -469, -273, -98], "900 K": [-716, -518, -321, -136]}}, "conductivity_over_relaxation_time_1e18_per_ohm_m_s": {"300 K": [0.018, 0.18, 1.8, 16], "600 K": [0.017, 0.17, 1.7, 15], "900 K": [0.014, 0.14, 1.4, 12]}, "conductivity_over_relaxation_time_by_axis_1e18_per_ohm_m_s": {"a": {"300 K": [0.0062, 0.062, 0.62, 5.8], "600 K": [0.0059, 0.059, 0.59, 5.3], "900 K": [0.0051, 0.051, 0.5, 4.4]}, "b": {"300 K": [null, null, 0.93, 11], "600 K": [0.0098, 0.098, 0.99, 9.9], "900 K": [0.0088, 0.088, 0.88, 8.0]}, "c": {"300 K": [0.04, 0.4, 3.9, 32], "600 K": [0.035, 0.35, 3.4, 29], "900 K": [0.028, 0.28, 2.7, 22]}}, "fermi_level_above_the_conduction_band_bottom_eV": {"300 K": [-0.12, -0.06, 0.01, 0.16], "600 K": [-0.29, -0.17, -0.04, 0.14], "900 K": [-0.48, -0.3, -0.12, 0.1]}, "conductivity_mass_in_electron_masses": {"300 K": [1.5, 1.5, 1.6, 1.7], "600 K": [1.7, 1.7, 1.7, 1.9], "900 K": [2.0, 2.0, 2.0, 2.4]}, "seebeck_mass_in_electron_masses": {"300 K": [2.1, 2.1, 2.1, 1.9], "600 K": [2.0, 2.0, 2.0, 1.9], "900 K": [2.0, 2.0, 2.0, 1.9]}, "highest_power_factor_over_relaxation_time_1e10_W_per_m_K2_s": {"300 K": 8.0, "600 K": 18, "900 K": 25}, "doping_at_that_power_factor_per_cm3": {"300 K": 2e+20, "600 K": 4e+20, "900 K": 7e+20}, "seebeck_coefficient_at_that_power_factor_microvolt_per_K": {"300 K": -147, "600 K": -160, "900 K": -174}, "gap_of_these_bands_eV": 2.74}, "structure": {"cell": {"a": 5.135, "b": 9.189, "c": 5.454}, "sites": [["Ti", "8c", 0.1382, 0.129, 0.0944], ["O", "8c", 0.0353, 0.7302, 0.11], ["O", "8c", 0.1829, 0.5103, 0.3511]], "relaxed_in": "r²SCAN", "starting_structure": "a measured one from the Crystallography Open Database"}, "ground_state": {"method": "r²SCAN", "program": "dft", "energy_above_hull_meV_per_atom": 0, "magnetic_order": "none"}, "notes_on_the_results": {"notes": ["The bands have a gap of 2.74 eV, against a gap of 2.74 eV without spin–orbit coupling.", "Within 0.3 eV of their bottom, the conduction bands have minima at Γ (one valley).", "The sums count the calculated bands' states within 1.2 eV of the band edges, with BoltzTraP2's limit on the Fermi function's argument (fd._FD_XMAX) set to 60. For the second set, our script finds the mean squared velocity at each energy in bins of 0.005 meV, on up to eight randomly shifted k-meshes.", "BoltzTraP2 interpolated the bands from 338 k-points that symmetry leaves distinct, and misses further points near the edges by about 1 meV. The crystal's lattice planes lie up to 9.2 Å apart, so each k-point near a band edge was put on a line of 12 across the zone, at right angles to those planes. As a check, the sums were repeated with lines of half as many, and with a Fourier series that is smoother from one line to the next, each time with other random shifts. That changes the given tables of Seebeck coefficients and conductivities by 5% or less, with a coefficient's size taken as at least 86 μV/K and at most 500. Any that it changes by over 5%, or doesn't give, is null, as is an axis's coefficient wherever its conductivity is. So is any mass or power factor that rests on one, or itself changes by over 10%, or whose best doping isn't settled."]}, "run_times": {"this_property": ["r²SCAN+SOC single point with band energies, 5 runs (24 atoms, 36 k-points): from 21 s (bands at 36 k-points) to 98 s (bands at 103 k-points) on 16 vCPUs, summing to 3.8 min.", "BoltzTraP2, band interpolation and Boltzmann transport, 3 runs (24 atoms, 28 bands): from 33 s (338 irreducible k-points) to 38 s (213 irreducible k-points) on 4 vCPUs (AMD EPYC), summing to 1.8 min.", "BoltzTraP2, band interpolation and search for valleys (24 atoms, 28 bands, 138 irreducible k-points): 3 s on 4 vCPUs (AMD EPYC).", "Together these used 67 vCPU-minutes."]}}